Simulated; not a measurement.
{"formula": "Ca6Mg3Zn", "space_group": "P2_1/m", "property": "relaxed structure and formation energy", "method": {"name": "r²SCAN", "program": "dft", "known_error": "On alloys and other crystals with few anions or none in our tests, it missed measured formation enthalpies by 0.05 eV per atom and volumes by 1.5% on average. Its competing phases and elements may have used any of our builds. Put on one zero, their energies agreed within 0.13 meV per atom in nine of ten, but about one magnetic run in fifty ended in another state."}, "notes": ["The hull is built from a list of measured and predicted phases of these elements, in the same method. Most of those were relaxed by a learned potential and then loosely by DFT, which in a few left the potential's cell as it was.", "The states at the Fermi level are averaged over about 0.1 eV.", "A label such as Ca1 counts that element's sites, in the structure's order.", "The formation energy is relative to fcc Ca, hcp Mg and hcp Zn.", "Our list of phases has no other structure of this formula, so none was compared."], "structure": {"cell": {"a": 9.577, "b": 5.646, "c": 12.761, "beta": 111.28}, "sites": [["Ca", "2e", 0.0089, 0.25, 0.4151], ["Ca", "2e", 0.267, 0.25, -0.0002], ["Ca", "2e", 0.3634, 0.25, 0.345], ["Ca", "2e", 0.3829, 0.25, 0.6479], ["Ca", "2e", 0.6468, 0.25, 0.1695], ["Ca", "2e", 0.821, 0.25, 0.8467], ["Mg", "2e", 0.0767, 0.25, 0.7257], ["Mg", "2e", 0.7395, 0.25, 0.5395], ["Mg", "2e", 0.9765, 0.25, 0.1362], ["Zn", "2e", 0.5399, 0.25, 0.9094]], "relaxed_in": "r²SCAN", "before_relaxation": {"source": "a calculated one from the Alexandria database", "space_group": "P2_1/m", "cell": {"a": 9.568, "b": 5.68, "c": 12.565, "beta": 110.5}, "sites": [["Ca", "2e", 0.0157, 0.25, 0.4158], ["Ca", "2e", 0.2664, 0.25, 0.0013], ["Ca", "2e", 0.3603, 0.25, 0.34], ["Ca", "2e", 0.3925, 0.25, 0.6445], ["Ca", "2e", 0.6483, 0.25, 0.1749], ["Ca", "2e", 0.8261, 0.25, 0.842], ["Mg", "2e", 0.0878, 0.25, 0.7233], ["Mg", "2e", 0.7364, 0.25, 0.5353], ["Mg", "2e", 0.9732, 0.25, 0.1326], ["Zn", "2e", 0.5414, 0.25, 0.9077]]}}, "values": {"formation_energy_eV_per_atom": -0.072, "energy_above_hull_meV_per_atom": 40, "cohesive_energy_eV_per_atom": 1.98, "band_gap_eV": 0.0, "states_at_fermi_level_per_eV_per_atom": 0.78, "unenhanced_sommerfeld_coefficient_mJ_per_K2_per_mol_of_atoms": 1.84, "density_g_per_cm3": 1.96, "volume_Å3_per_atom": 32.15, "magnetic_order": "none", "dimensions_of_bonding": 3, "is_polar": false, "nearest_neighbours_Å": {"Ca–Zn": 3.07, "Mg–Mg": 3.24, "Ca–Mg": 3.29}, "neighbours": {"Ca1": "7 Mg at 3.29 to 3.78 Å and 5 Ca at 3.60 to 3.81 Å [anticuboctahedron]", "Ca2": "3 Zn (1 at 3.22 and 2 at 3.34 Å), 4 Mg (1 at 3.31, 2 at 3.67 and 1 at 3.78 Å) and 7 Ca at 3.49 to 4.16 Å", "Ca3": "4 Mg (2 at 3.49, 1 at 3.56 and 1 at 3.70 Å) and 8 Ca at 3.70 to 4.16 Å", "Ca4": "1 Zn at 3.12 Å, 3 Mg (1 at 3.42 and 2 at 3.61 Å) and 6 Ca at 3.70 to 3.80 Å", "Ca5": "3 Zn (1 at 3.10 and 2 at 3.30 Å), 3 Mg (1 at 3.33 and 2 at 3.77 Å) and 7 Ca at 3.49 to 4.10 Å", "Ca6": "1 Zn at 3.07 Å, 5 Mg at 3.33 to 3.71 Å and 6 Ca at 3.70 to 4.04 Å [distorted anticuboctahedron]", "Mg1": "3 Mg (1 at 3.24 and 2 at 3.46 Å) and 8 Ca at 3.29 to 3.78 Å", "Mg2": "1 Mg at 3.24 Å and 9 Ca at 3.49 to 3.71 Å", "Mg3": "9 Ca at 3.33 to 3.78 Å and 2 Mg at 3.46 Å", "Zn": "8 Ca at 3.07 to 3.34 Å [cube]"}, "shortest_distances_of_other_pairs_Å": {"Zn–Zn": 3.9}, "lowest_mixture_of_other_formulas": [{"formula": "Ca4MgZn", "space_group": "F-43m", "share_of_atoms": 0.6, "formation_energy_eV_per_atom": -0.121, "structure_is_by_analogy": true}, {"formula": "CaMg2", "space_group": "P6_3/mmc", "share_of_atoms": 0.3, "formation_energy_eV_per_atom": -0.131, "structure_is_from": "the Materials Project"}, {"formula": "Ca", "share_of_atoms": 0.1}], "energy_above_that_mixture_meV_per_atom": 40}, "notes_on_the_results": {"notes": ["DFT reaches this structure both by itself and after a learned potential has taken the relaxation's first steps. No distortion of lower symmetry was looked for, except any that an order of spins or orbitals brings, so the crystal may be unstable against one.", "No lower state came from starting with parallel or opposed spins."]}, "run_times": {"relaxation_and_ground_state": ["The learned potential PET-MAD, first guess at the structure, which DFT may not use (20 atoms): 20 s on 4 vCPUs (AMD EPYC).", "r²SCAN single point, 2 runs (20 atoms, 18 k-points, spin-polarised): 73 to 92 s each on 4 vCPUs (Intel Xeon).", "r²SCAN single point, 10 runs (20 atoms): from 6 s (48 k-points, light settings) to 43 s (48 k-points, spin-polarised, light settings) on 16 vCPUs, summing to 3.5 min.", "r²SCAN relaxation, 2 runs (20 atoms, 4 steps): 16 s (60 k-points) and 16 s (32 k-points) on 16 vCPUs (AMD EPYC).", "r²SCAN single point with band energies (20 atoms, 72 k-points, bands at 134 k-points): 29 s on 16 vCPUs (AMD EPYC).", "Together these used 84 vCPU-minutes."]}}